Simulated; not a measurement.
{"material": "amorphous Al₇₃Sc₂₇ oxide", "family": "amorphous high-κ oxides", "design": {"base": "Al", "second": "Sc", "second_percent": 27, "third": null, "third_percent": 0, "fourth": null, "fourth_percent": 0, "nitrogen": 0}, "nominal_atomic_percent": {"Al": 29.2, "O": 60.0, "Sc": 10.8}, "method": "The learned potential PET-MAD-S 1.6 cooled 6 melts of about 100 atoms (starting temperature 3400 to 3600 K) at 75 to 79 K/ps, with its pressure corrected to DFT's, to 45% of their starting temperature, and then to 300 K in a few ps. r²SCAN+rVV10 then relaxed each glass's atoms and volume at 0 K. Springs kept the hot anions from pairing. So fast a quench leaves more disorder than a real glass has, and the composition may really crystallise or unmix. VASP then calculated the cells in r²SCAN+rVV10 at one k-point, without spin. A cell counts as relaxed if no force is over 0.15 eV/Å. A learned potential proposes how the ions follow a strain or a field, and directions in which it slides are pinned. That can leave one cell's modulus a fifth too high. The moduli are Voigt's averages, an upper bound. Neighbours are counted within 1.32 times the cation's usual distance to its three nearest anions, and their means are over the cations. The mean bond length averages each kind of bond's median. The formation energy is from the elements' crystals and molecules, whose runs had their own cutoff and k-meshes, with no correction. The electrons' responses are plain r²SCAN's. The spectrum is of independent electrons on a finer mesh, with the empty bands raised by HSE06's shift. Tauc's line is fitted where α is 30,000 to 200,000 per cm, and no gap is given where it ends well below the cells' lowest transitions. The index is at 633 nm, from ε∞ in a finite field, with that spectrum's dispersion.", "check_against_measurements": {"summary": "Against measurements on dense films and bulk glasses of oxides and oxynitrides, this method's mean error, and its root-mean-square error in a change, were: density 1% low and 5% (45 cases); Young's modulus 18% low and 21% (29 cases); index 1% high and 3% (34 cases); dielectric constant κ 3% low and 37% (76 cases); Tauc gap 13% low and 23% (31 cases, and 1 with no value). Over amorphous materials of all sorts, they were 1% high and 2% for 50 bond lengths, and 1% high and 13% for 53 coordination numbers. No formation energy or thermal conductivity was compared.", "properties": {"density": {"bar": "met", "least_change_taken_as_resolved": "12%"}, "Young's modulus": {"bar": "missed, with an error in a change of 21% (23% among films), against a bar of 11% and 64% for predicting no change", "least_change_taken_as_resolved": "26%"}, "refractive index": {"bar": "missed, with an error in a change of 4.1% among films, against a bar of 3.5% and 19% for predicting no change", "least_change_taken_as_resolved": "7%"}, "dielectric constant κ": {"bar": "missed, with an error in a change of 37% (45% among films), against a bar of 15% and 90% for predicting no change", "least_change_taken_as_resolved": "57%"}, "Tauc gap": {"bar": "missed, with an error in a change of 23%, against a bar of 9% and 39% for predicting no change", "least_change_taken_as_resolved": "26%"}, "mean bond length": {"bar": "missed, with an error in a change of 2.7% among films, against a bar of 2% and 22% for predicting no change", "least_change_taken_as_resolved": "4%"}, "mean coordination number": {"bar": "missed, with an error in a change of 13% (15% among films), against a bar of 10% and 69% for predicting no change", "least_change_taken_as_resolved": "17%"}}}, "density_g_per_cm3": {"mean": 3.366, "standard_error": 0.015, "cells": 6}, "youngs_modulus_gpa": {"mean": 154.501, "standard_error": 4.784, "cells": 6}, "refractive_index": {"mean": 1.799, "standard_error": 0.004, "cells": 4}, "static_dielectric_constant": {"mean": 11.444, "standard_error": 0.415, "cells": 4}, "tauc_gap_ev": {"mean": 5.922, "standard_error": 0.038, "cells": 4}, "mean_coordination": {"mean": 4.979, "standard_error": 0.036, "cells": 6}, "mean_bond_length_angstrom": {"mean": 1.913, "standard_error": 0.003, "cells": 6}, "formation_energy_ev_per_atom": {"mean": -3.375, "standard_error": 0.003, "cells": 6}, "reuss_lower_bound_on_youngs_modulus_gpa": 143.971, "neighbours": {"Al": {"O": {"number": 4.611, "median_distance_angstrom": 1.809}}, "O": {"Al": {"number": 2.242, "median_distance_angstrom": 1.809}, "Sc": {"number": 1.078, "median_distance_angstrom": 2.128}}, "Sc": {"O": {"number": 5.969, "median_distance_angstrom": 2.128}}}, "spectrum": {"note": "Near and below the gap it includes the defect states that so fast a quench leaves.", "photon_energy_ev": [4.9, 5.4, 5.9, 6.4, 6.9, 7.4, 7.9, 8.4, 8.9], "epsilon_2": [0.0, 0.0, 0.035, 0.231, 0.838, 1.655, 2.315, 2.717, 3.004]}, "notes_on_the_results": {"remarks": ["HSE06's highest filled and lowest empty levels at Γ, which may be a defect's, lie 5.58, 5.49, 5.54, 5.70 eV apart in the cells. It puts the six levels on each side of the gap 1.35 eV further apart, on average, than r²SCAN does.", "Tauc's line is fitted to the cells' mean r²SCAN spectrum of independent electrons, raised by that much, where α is 30,000 to 200,000 cm⁻¹. α first reaches 10,000 cm⁻¹ at 6.05 eV and 100,000 cm⁻¹ at 6.80 eV.", "The cells' own indices are 1.811, 1.792, 1.794, 1.799, and those cells' mean density is 3.371 g/cm³."]}, "run_times": ["melt and quench on the learned potential PET-MAD-S 1.6 (with VASP's single points, to correct its pressure), 6 runs (100 atoms): 3,797 to 9,263 s each on 4 vCPUs (AMD EPYC, Intel Xeon).", "r²SCAN+rVV10 relaxation in VASP, 6 runs (100 atoms): 424 to 1,537 s each on 16 vCPUs (AMD EPYC, Intel Xeon).", "r²SCAN response to a field in VASP, 4 runs (100 atoms): 538 to 1,634 s each on 16 vCPUs (AMD EPYC, Intel Xeon).", "r²SCAN+rVV10 force constants in VASP, 4 runs (100 atoms): 438 to 1,056 s each on 16 vCPUs (AMD EPYC, Intel Xeon).", "r²SCAN+rVV10 elastic constants in VASP, 6 runs (100 atoms): 729 to 2,245 s each on 16 vCPUs (AMD EPYC, Intel Xeon).", "HSE06 levels in VASP, 4 runs (100 atoms): 131 to 293 s each on 16 vCPUs (AMD EPYC).", "r²SCAN optical spectrum in VASP, 4 runs (100 atoms): 476 to 1,257 s each on 16 vCPUs (AMD EPYC)."]}